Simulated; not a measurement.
{"step": "H2* → 2 H*", "covered_by": "hfac*, 4 in the cell, or 2.2 a nm²", "abbreviations": {"hfac": "hexafluoroacetylacetonate, C5HO2F6"}, "face": "Rh(211)", "about": "Part of a network of reactions for the thermal atomic layer deposition of Rh on itself. The slab was cut from the crystal at rev-vdW-DF2's lattice (a = 3.811 Å), and is 8.4 Å thick, with its lowest 50% of atoms held. It has (111) terraces three atoms wide, between (100) steps. In rev-vdW-DF2's tests of this slab with Cl, CO and an adatom, a finer k-mesh than the energies' moved an energy of adsorption by up to 0.02 eV (1.3%), a wider cell (where the site was the same) by 0.006 eV (0.4%), and more held layers by 0.03 eV (1.7%), where the percentages are of those energies' mean size. The clean slab has no moment in rev-vdW-DF2, but r²SCAN+rVV10 has a magnetic state that is 2 meV an atom lower, which isn't used.", "method": "Plane-wave PAW DFT in our DFT code. rev-vdW-DF2 made the structures and vibrations, from starts that learned potentials proposed, and r²SCAN+rVV10, optB88-vdW and RPBE are single points on those structures. optB88-vdW is close kin to rev-vdW-DF2, so their agreement shows little. RPBE has no dispersion, so it binds large fragments too weakly, to the slab and to each other. A star marks what is adsorbed. Energies are electronic, with no zero-point energy unless they say so. PET-MAD ran with D3 dispersion. The slab is Rh120, with its lowest 60 atoms held, in a cell of 1.78 nm² by 27.5 Å, with a dipole correction. Its k-mesh is 2×2 shifted for structures and 2×2 shifted for energies, which are extrapolated from a Gaussian smearing of 0.2 eV. Each energy had a search for lower electronic states. rev-vdW-DF2's also tested for a magnet, and the other methods have spin only where it found one. In a bond or a structure the slab's atoms are marked (s) and the layer's (l), and z is from the slab's highest atom under the layer alone. Atoms count as bonded within 1.22 times the sum of their covalent radii plus 0.1 Å, and hollows of different stacking aren't told apart. Wavenumbers are with the slab held still, so by the reduced mass the stretch of a bond to one of its atoms is too low, by up to about half where that atom is much the lighter. The layer is held still too, so the stretch of a heavy atom's bond to one of its light atoms can be several times too low. The layer's copies are spectators, and whatever the equation names is added to them. Every structure has that same count, which stay whole on the slab but are arranged anew, and its energy is taken against the layer alone, as its own search arranged it, which needn't be the lowest way. What is added can squeeze the spectators into the rest of a small cell, which can cost more than on a wide face at this coverage. Only a metal atom that is added, bare or in a complex, may bond to spectators, and not if one of its ligands is their like. Any other bond to one counts as another species, and so as another step. Whether such a layer would form, or last at a process's temperature, isn't tested here. Each reactant and product is at its lowest found, in a cell of its own with the whole layer. But H2* was sought by landing the free molecule, so a lower form may lie behind a barrier. A path may pass through such a form, and the values still count from the given one.", "the_layer_alone_in_rev-vdW-DF2": {"copies_by_their_bonds": {"C to 1 Rh (×2); O to 1 Rh (×2)": 4}}, "search": "The learned potential PET-MAD began 18 scans and 40 guesses with the bonds half made, tried tops in 64 further arrangements of the spectators, and refined the lowest. DFT tried 2 of its lowest paths, and a lower one may exist. Moves between sites, of the spectators too, are taken to be faster than the step.", "known_errors": ["Against 15 barriers of small molecules on Ru, Rh, Ir and NiAl, derived from measurements (three are those of functionals that match molecular beams, one of them RPBE), the mean absolute error was 0.41 eV (46% of the mean size) in rev-vdW-DF2, 0.50 (55%) in r²SCAN+rVV10, 0.35 (39%) in optB88-vdW and 0.16 (18%) in RPBE. On average rev-vdW-DF2 put the 7 from the gas 0.56 eV (77%) too low, the 5 splittings on the surface 0.29 eV (31%) too low and the 3 recombinations 0.28 eV (22%) too high. In rev-vdW-DF2, 29 differences between them of over 0.2 eV (0.87 on average) were 58% off, and 86% had the right sign. So rev-vdW-DF2 missed our pass mark (0.2 eV and 25%, with differences under 50% off and 85% right in sign). RPBE met it. Trends between faces are barely tested. No measured case had a halogen, a precursor or a large ligand, or was on Mo or a silicide.", "That check is of clean faces. Among spectators only two values were checked, water's binding among O on Ru and CO's barrier to burning among O on Rh (with 0.44 of a layer, against the measured 0.5), and the mean absolute error was 0.18 eV (20% of the mean size) in rev-vdW-DF2, 0.33 (37%) in r²SCAN+rVV10, 0.18 (21%) in optB88-vdW and 0.27 (30%) in RPBE. These are too few for a pass.", "A lower arrangement may exist. A fragment that is no step's reactant has seldom had such a start.", "Of 161 random states and tops on covered faces, a search twice as long from another seed found one lower by over 0.1 eV for 29 (18%), by 1.12 eV at most, and only a higher one for 25. It found one for 1 of the 2 that had none.", "In 14 random cases with no spin in the narrower cells, VASP's r²SCAN+rVV10 gave the saddles' heights over their two ends within 0.008 eV of this program's on average (1.0% of their mean size), and 0.04 eV at worst."], "outcome": "The top is a saddle that was converged on DFT's forces, with a negative curvature along its mode. DFT relaxations from its two sides gave the structures before and after it. Those could stop at 0.05 eV/Å, so either may be a shelf and no true minimum.", "top_above_the_reactants_eV": {"covered": {"rev-vdW-DF2": 0.02, "r²SCAN+rVV10": 0.01, "optB88-vdW": 0.05, "RPBE": 0.03, "range": "0.04 eV, of values near zero (0.04 eV without RPBE)"}, "clean": {"rev-vdW-DF2": 0.01, "r²SCAN+rVV10": 0.0, "optB88-vdW": 0.03, "RPBE": 0.02}}, "top_above_the_free_molecule_eV": {"covered": {"rev-vdW-DF2": -0.3, "r²SCAN+rVV10": -0.49, "optB88-vdW": -0.19, "RPBE": 0.15, "range": "0.64 eV, 227% of their mean size (0.30 eV without RPBE)", "signs": "differ, but only by RPBE's"}, "clean": {"rev-vdW-DF2": -0.58, "r²SCAN+rVV10": -0.76, "optB88-vdW": -0.5, "RPBE": -0.36}}, "top_above_the_products_eV": {"covered": {"rev-vdW-DF2": 0.59, "r²SCAN+rVV10": 0.61, "optB88-vdW": 0.61, "RPBE": 0.72, "range": "0.13 eV, 21% of their mean size (0.02 eV without RPBE)"}, "clean": {"rev-vdW-DF2": 0.55, "r²SCAN+rVV10": 0.6, "optB88-vdW": 0.55, "RPBE": 0.5}}, "reaction_energy_eV": {"covered": {"rev-vdW-DF2": -0.57, "r²SCAN+rVV10": -0.6, "optB88-vdW": -0.56, "RPBE": -0.68, "range": "0.12 eV, 20% of their mean size (0.04 eV without RPBE)", "signs": "agree"}, "clean": {"rev-vdW-DF2": -0.54, "r²SCAN+rVV10": -0.6, "optB88-vdW": -0.52, "RPBE": -0.48}}, "rise_of_the_top_from_the_clean_face_eV": {"rev-vdW-DF2": 0.27, "r²SCAN+rVV10": 0.27, "optB88-vdW": 0.31, "RPBE": 0.51, "range": "0.24 eV, 71% of their mean size (0.04 eV without RPBE)", "signs": "agree"}, "rates": {"about": "By transition-state theory, at kT/h over the highest in free energy of the top and the two sides, with no tunnelling, diffusion or count of equivalent paths. Where two fragments meet, a constant is per site, and is to be multiplied by both coverages. The adsorbate's atoms vibrate harmonically on a rigid slab, with imaginary modes and those under 50 cm⁻¹ raised to that, which understates the entropy of what is loosely bound. They leave out the layer's own vibrations and the entropy of its arrangements.", "°C": [200, 300, 400], "forward": {"rev-vdW-DF2_zero_point_change_to_the_top_eV": -0.07, "rev-vdW-DF2_prefactor_over_the_top_at_300_°C_per_s": "7.8e+12", "log10_rate_constant_per_s": {"rev-vdW-DF2": [13.0, 13.1, 13.1], "r²SCAN+rVV10": [13.0, 13.1, 13.1], "optB88-vdW": [13.0, 13.1, 13.1], "RPBE": [13.0, 13.1, 13.1], "range": [0.0, 0.0, 0.0], "range_without_RPBE": [0.0, 0.0, 0.0]}}, "backward": {"rev-vdW-DF2_zero_point_change_to_the_top_eV": -0.03, "rev-vdW-DF2_prefactor_over_the_top_at_300_°C_per_s": "1.4e+13", "log10_rate_constant_per_s": {"rev-vdW-DF2": [6.7, 8.0, 8.8], "r²SCAN+rVV10": [6.4, 7.7, 8.6], "optB88-vdW": [6.8, 8.0, 8.9], "RPBE": [5.5, 7.0, 8.0], "range": [1.3, 1.0, 0.9], "range_without_RPBE": [0.4, 0.3, 0.3]}}, "from_the_gas": {"about": "Of an ideal gas that is trapped at every collision, and then either leaves or takes this step, on 15 sites a nm². It assumes a free way to where the path begins, which may be a ready hole in the layer, so the real chance may be orders of magnitude lower.", "collisions_per_site_and_s_at_10_Pa": [57000.0, 52000.0, 48000.0], "log10_chance_per_collision_if_the_way_in_is_free": {"rev-vdW-DF2": [0.0, 0.0, -0.1], "r²SCAN+rVV10": [0.0, 0.0, 0.0], "optB88-vdW": [-0.1, -0.2, -0.3], "RPBE": [-3.3, -2.9, -2.6], "range": [3.3, 2.9, 2.6], "range_without_RPBE": [0.1, 0.2, 0.3]}}}, "in_rev-vdW-DF2": {"apart": {"H2*": "H to 1 Rh (×2)", "H*": "H to 2 Rh"}, "along_the_path": {"before": {"eV_against_the_top_on_the_structures_mesh": -0.02, "parting_H1–H2_Å": 0.92, "bonded": "H to 1 Rh (×2)"}, "top": {"eV_against_the_top_on_the_structures_mesh": 0.0, "parting_H1–H2_Å": 1.08, "bonded": "H to 1 Rh (×2)"}, "after": {"eV_against_the_top_on_the_structures_mesh": -0.47, "parting_H1–H2_Å": 2.68, "bonded": "H to 3 Rh (×2)"}}, "at_the_top": {"bonds_to_the_slab_Å": {"H1–Rh(s)": [1.66], "H2–Rh(s)": [1.63]}, "bader_charge_e": 0.02, "bader_charges_e": {"H1": 0.03, "H2": -0.0}, "work_function_eV": {"the_layer_alone": 5.84, "with_it": 5.74}, "wavenumbers_cm-1": "545i 273 340 452 1745 1934", "to_the_nearest_spectators_Å": ["H2–F(l) 2.64", "H2–F(l) 2.90", "H1–O(l) 3.20"], "structure_Å": "H1 0.00 0.00 0.28; H2 0.41 0.86 0.78; Rh(s) 1.06 0.81 -0.71; F(l) 0.51 0.58 3.40; F(l) -0.90 3.26 1.77; O(l) -2.31 -1.64 1.77"}}, "notes": ["Some of the clean face's values are from a cell of another width.", "In RPBE the reactant lies above the free molecule at this structure, so barriers and rates from that state mean little there."], "doubts": ["The barrier to getting through the layer from the gas has no estimate here, and may be what limits this step.", "Some of these results are doubtful; see the notes after them."], "notes_on_the_results": {"doubts": ["On PET-MAD 9 of 56 starts of H2* broke up, so it may split where it reaches the slab, as most of those starts put it in a ready hole in the layer. Its state is only the lowest that stayed whole.", "On PET-MAD 13 of 40 starts of H2* on the clean face broke up, so it may split as it lands. Its state is only the lowest that stayed whole."]}, "run_times": ["a search for a fragment's layers with the learned potential PET-MAD (218 atoms): 7,872 s on 16 vCPUs (AMD EPYC).", "anneals by molecular dynamics, and relaxations with a learned potential, and not DFT (176 atoms): 128 s on one shared H100.", "relaxations with a learned potential, and not DFT (176 atoms): 5 s on one shared H100.", "rev-vdW-DF2 relaxation of a slab in our DFT code, 5 runs (176 atoms): 396 to 739 s each on 16 vCPUs (AMD EPYC).", "rev-vdW-DF2 single point on a slab in our DFT code, with a search for lower electronic states, 3 runs (176 to 178 atoms): 281 to 736 s each on 16 vCPUs (AMD EPYC, Intel Xeon).", "a search for a fragment's poses with the learned potential PET-MAD (122 atoms): 992 s on 16 vCPUs (Intel Xeon).", "a search for a step's saddles with the learned potential PET-MAD, 2 runs (122 to 178 atoms): 2,650 to 2,817 s each on 16 vCPUs (AMD EPYC, Intel Xeon).", "a search for a fragment's poses among spectators with the learned potential PET-MAD (178 atoms): 1,743 s on 16 vCPUs (AMD EPYC).", "rev-vdW-DF2 search for a saddle and its ends in our DFT code, with the learned potential PET-MAD choosing the steps (178 atoms): 3,250 s on 16 vCPUs (Intel Xeon).", "r²SCAN+rVV10 single point on a slab in our DFT code, with a search for lower electronic states, 2 runs (176 to 178 atoms): 446 to 669 s each on 16 vCPUs (AMD EPYC, Intel Xeon).", "optB88-vdW single point on a slab in our DFT code, with a search for lower electronic states, 2 runs (176 to 178 atoms): 104 to 144 s each on 16 vCPUs (AMD EPYC).", "RPBE single point on a slab in our DFT code, with a search for lower electronic states, 2 runs (176 to 178 atoms): 148 to 367 s each on 16 vCPUs (AMD EPYC, Intel Xeon).", "rev-vdW-DF2 force constants of an adsorbate by finite differences in our DFT code (178 atoms): 656 s on 16 vCPUs (AMD EPYC)."]}